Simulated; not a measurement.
{"formula": "AuGaTe", "space_group": "P2_1/c", "property": "electric field gradients and quadrupole couplings", "method": {"name": "r²SCAN+rVV10", "program": "dft", "known_error": "These runs use's own PAW data, which differ from the ground state's."}, "notes": ["The gradients are for atoms at rest. Vzz is the tensor's principal value of largest size. A coupling is the size of eQVzz/h, for the isotope's tabulated quadrupole moment Q (Stone, IAEA, INDC(NDS)-0833, 2021).", "Spin–orbit coupling is left out, which can move the gradients at and beside Au and Te. In our tests it moved some heavy elements' by next to nothing, and Bi's in Bi₂Se₃ by over half.", "The remaining notes are on the crystal's structure and ground state.", "Without spin–orbit coupling, a narrow gap in r²SCAN+rVV10 of a compound of Sb, Te, Hg or Tl can be too wide as well as too narrow."], "caution": "Some of these results are doubtful; see the notes after them.", "values": {"sites": {"Au": {"Vzz_1e21_V_per_m2": 33.4, "asymmetry": 0.42, "Vzz_axis": "at 87° to its shortest bond (to Ga)", "isotope": "197Au", "quadrupole_coupling_size_MHz": 442, "highest_NQR_line_MHz": 227}, "Ga": {"Vzz_1e21_V_per_m2": -10.6, "asymmetry": 0.36, "isotope": "69Ga", "quadrupole_coupling_size_MHz": 43.9, "highest_NQR_line_MHz": 22.4}, "Te": {"Vzz_1e21_V_per_m2": -12.1, "asymmetry": 0.82}}}, "structure": {"cell": {"a": 6.75, "b": 6.588, "c": 7.493, "beta": 115.87}, "sites": [["Au", "4e", 0.2329, 0.238, 0.2467], ["Ga", "4e", 0.1192, 0.6064, 0.7965], ["Te", "4e", 0.3535, 0.6201, 0.1992]], "relaxed_in": "r²SCAN+rVV10", "starting_structure": "a calculated one from the Alexandria database"}, "ground_state": {"method": "r²SCAN+rVV10", "program": "dft", "energy_above_hull_meV_per_atom": 34, "magnetic_order": "none"}, "notes_on_the_results": {"notes": ["By Löwdin's projections in the DFT code, Au's d orbitals hold 9.61 electrons, and dxy + dx²−y² − (dxz + dyz)/2 − dz² is −0.23, with z along the axis of Vzz. These counts move charge from anions to cations, so they compare only between sites with like neighbours, and to about 0.03 electron. A positive imbalance makes Vzz more positive, but uneven p orbitals, which aren't counted, often outweigh it.", "The gradient at Au is less sure than the known error says. Those of linear gold(I) were 11 to 38% too small, and those of square-planar gold(III) up to 1.9 mm/s off, most of all where the measured one is near zero.", "Where the asymmetry is near 1, Vzz's sign and axis say little."]}, "run_times": {"this_property": ["r²SCAN+rVV10 single point with electric field gradients (12 atoms, 120 k-points): 27 s on 4 vCPUs (Intel Xeon).", "r²SCAN+rVV10 single point (12 atoms, 120 k-points): 13 s on 16 vCPUs (AMD EPYC).", "Together these used 5.3 vCPU-minutes."]}}